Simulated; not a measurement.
{"formula": "PtAuGa2", "space_group": "C2/m", "property": "Bader charges", "method": {"name": "r²SCAN, with Bader's analysis of the density", "program": "our DFT code", "known_error": "In our tests on over 100 crystals, our DFT code's and VASP's mean charges of an element differed by 0.01 e in the median, and by about 0.3 e at most, in perchlorates, where our DFT code's match a calculation with all the electrons."}, "notes": ["A Bader charge is not an oxidation state: in a salt it's usually smaller, and in an alloy it also counts how the atoms share the space.", "Our own script averages the atoms' charges, and gives any maximum of the density on a bond between two like atoms of a non-metal or metalloid to those atoms.", "Electrons between the atoms, as in an electride, count as an atom's unless the density has a maximum there.", "The values leave out spin–orbit coupling."], "caution": "The crystal's structure or ground state is in some doubt; see the notes after the results.", "values": {"mean_charges_e": {"Pt": -0.91, "Au": -0.6, "Ga": 0.75}, "mean_basin_volumes_Å3": {"Pt": 21.5, "Au": 22.6, "Ga": 13.7}}, "structure": {"cell": {"a": 6.816, "b": 3.896, "c": 5.394, "beta": 89.97}, "sites": [["Pt", "2a", 0, 0, 0], ["Au", "2c", 0, 0, 0.5], ["Ga", "4i", 0.3315, 0, 0.2257]], "relaxed_in": "r²SCAN", "starting_structure": "a calculated one from the Alexandria database"}, "ground_state": {"method": "r²SCAN", "program": "our DFT code", "energy_above_hull_meV_per_atom": 27, "magnetic_order": "none"}, "notes_on_the_results": {"notes": ["The remaining notes are on the crystal's structure and ground state.", "The crystal's structure is within 0.1 Å of space group P-3m1.", "The crystal lies 27 meV per atom above another structure of this formula, one built by analogy with a form of Er₂PtAu, in space group Pmc2_1."]}, "run_times": {"this_property": ["Our DFT code, r²SCAN single point with Bader charges (4 atoms, 3,179 k-points): 24 s on 16 vCPUs (Intel Xeon)."]}}